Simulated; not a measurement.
{"formula": "Ba2MgAu4Sb3", "space_group": "P-4m2", "property": "Bader charges", "method": {"name": "r²SCAN+rVV10, with Bader's analysis of the density", "program": "our DFT code", "known_error": "In our tests on over 100 crystals, our DFT code's and VASP's mean charges of an element differed by 0.01 e in the median, and by about 0.3 e at most, in perchlorates, where our DFT code's match a calculation with all the electrons."}, "notes": ["Sites are numbered by element in the order of the structure's list, and are given only where an element's atoms differ by 0.05 e or more.", "A Bader charge is not an oxidation state: in a salt it's usually smaller, and in an alloy it also counts how the atoms share the space.", "Our own script averages the atoms' charges, and gives any maximum of the density on a bond between two like atoms of a non-metal or metalloid to those atoms.", "Electrons between the atoms, as in an electride, count as an atom's unless the density has a maximum there.", "The values leave out spin–orbit coupling."], "values": {"mean_charges_e": {"Ba": 1.3, "Mg": 1.49, "Au": -1.0, "Sb": -0.03}, "charges_of_unlike_sites_e": {"Au1": -0.63, "Au2": -0.61, "Au3": -1.38, "Sb1": -0.08, "Sb2": -0.01}, "mean_basin_volumes_Å3": {"Ba": 26.7, "Mg": 8.0, "Au": 28.7, "Sb": 26.7}}, "structure": {"cell": {"a": 4.747, "c": 11.381}, "sites": [["Ba", "2g", 0, 0.5, 0.2644], ["Mg", "1a", 0, 0, 0], ["Au", "1c", 0.5, 0.5, 0.5], ["Au", "1d", 0, 0, 0.5], ["Au", "2g", 0, 0.5, 0.8723], ["Sb", "1b", 0.5, 0.5, 0], ["Sb", "2g", 0, 0.5, 0.6321]], "relaxed_in": "r²SCAN+rVV10", "starting_structure": "a calculated one from the Alexandria database"}, "ground_state": {"method": "r²SCAN+rVV10", "program": "our DFT code", "energy_above_hull_meV_per_atom": 91, "magnetic_order": "none"}, "run_times": {"this_property": ["Our DFT code, r²SCAN+rVV10 single point with Bader charges (10 atoms, 384 k-points): 48 s on 4 vCPUs (Intel Xeon)."]}}